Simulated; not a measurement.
{"formula": "Gd3MgAlS7", "space_group": "P6_3", "property": "effective masses", "method": {"name": "r²SCAN without spin–orbit coupling or phonons, as the bare bands' conductivity masses, averaged over each edge's carriers at 300 K", "program": "The DFT code and BoltzTraP2 26.3.1", "known_error": "We have no test on magnets or on bands as narrow as its electrons', whose masses depend strongly on the functional, and whose real carriers often hop as small polarons."}, "notes": ["A carrier's mass is the harmonic mean over directions.", "The distance to the next band is the least at one k-point, among the states within 0.1 eV of the edge.", "The masses are averaged over magnetic domains.", "Spin–orbit coupling on its heavy atoms can change the masses markedly.", "The moments are held in their order, which a real crystal may have lost at 300 K. Another order, even of nearly the same energy, can halve or double a heavy mass.", "Values are capped at 50 mₑ. A heavier mass is only rough, and the interpolation's noise can make it far too light.", "The remaining notes are on the crystal's structure and ground state.", "The gap in r²SCAN is typically 20 to 30% too narrow, by our tests.", "r²SCAN can choose the wrong magnetic order, or give one to a crystal that really has none."], "caution": "Some of these results are doubtful; see the notes after them.", "structure": {"cell": {"a": 9.78, "c": 6.171}, "sites": [["Gd", "6c", 0.1512, 0.38, 0], ["Mg", "2a", 0, 0, 0.3244], ["Al", "2b", "1/3", "2/3", 0.4231], ["S", "2b", "1/3", "2/3", 0.7852], ["S", "6c", 0.0946, 0.5734, 0.2696], ["S", "6c", 0.1024, 0.2413, 0.5843]], "relaxed_in": "r²SCAN", "starting_structure": "a calculated one from the Materials Project"}, "values": {"electron_mass_mₑ": "over 50", "electron_masses_by_direction_mₑ": {"in the ab plane": "over 50", "along c": 46}, "electron_density_of_states_mass_mₑ": 19, "effective_density_of_conduction_states_at_300_K_per_cm3": 2e+21, "conduction_bottom_at": "L", "distance_to_the_next_conduction_band_of_its_spin_eV": 0.0, "hole_mass_mₑ": 1.1, "hole_masses_by_direction_mₑ": {"in the ab plane": 0.95, "along c": 1.7}, "hole_density_of_states_mass_mₑ": 1.6, "effective_density_of_valence_states_at_300_K_per_cm3": 5.1e+19, "valence_top_at": "Γ", "distance_to_the_next_valence_band_of_its_spin_eV": 0.0}, "ground_state": {"method": "r²SCAN", "program": "dft", "energy_above_hull_meV_per_atom": 10, "magnetic_order": "antiferromagnetic", "kind_of_order_is_decided_in_this_method": false}, "notes_on_the_results": {"notes": ["Electrons, whose edge lies at L: 120 mₑ in the ab plane and 46.5 along c, with a harmonic mean of 78. Their density-of-states mass, with all bands and valleys, is 18.7 mₑ. At the edge's own wavevector, the next band of its spin lies 0.06 eV higher. Among the states within 0.1 eV of the edge, that vertical distance falls to zero.", "Two bands of one spin meet at the valence top.", "The conduction bottom is probably gadolinium's empty 4f level, as it chiefly was in 161 of the 162 similar crystals with such heavy electrons whose edges we analysed. The electrons' masses then depend strongly on where that level falls, and in one repeat a second code's was nearly three times as heavy.", "The remaining notes are on the crystal's structure and ground state.", "The magnetic order is undecided, since the lowest states are too close to rank with confidence."]}, "run_times": {"this_property": ["r²SCAN single point with band energies, 10 runs (24 atoms, 96 k-points, spin-polarised): from 93 s (bands at 1 k-point) to 4.1 min (bands at 150 k-points) on 16 vCPUs (AMD EPYC), summing to 31 min.", "BoltzTraP2, band interpolation and Boltzmann transport (24 atoms, 52 bands, 608 irreducible k-points): 23 s on 4 vCPUs (Intel Xeon).", "Together these used 8.3 vCPU-hours."]}}